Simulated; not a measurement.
{"series": "Binding of C₂H₇NO, to give Cr(III) with n × ethanolamine, at a net charge of +3", "what_changes": "the number of ligands, n", "about": "These values are gathered from the members' own records, and the series may have further members that aren't given here. A pair of members is compared in the methods that have both. The methods disagree on it if two put it in opposite orders, each by more than any stated margin, and it's otherwise too close to tell if one is within that margin. Signs are counted likewise. A percentage is null where the mean size is within the margin. Agreement between methods doesn't show that they're right.", "quantities": [{"quantity": "log₁₀ K of binding, with 12 outer waters", "methods_and_checks": ["Single points in def2-TZVPD and SMD water, with any CCSD(T) in a local approximation (DLPNO) and near its basis limit, on B3LYP-D4's structures and vibrations of the lowest forms that a learned potential proposed, at 25 °C. Any CCSD(T) has ωB97M-V's outer waters. All methods share their arrangements, which scatter by about 6 kJ/mol a solute, so small differences between members may be chance. Against 553 binding constants that were measured, or follow from measured constants, ωB97M-V's values with 12 outer waters were 2.5 powers of ten off on average (50% of their mean size), with a mean error of +1.8. The other methods' average misses were: PBE0-D3(BJ) 3.3, r²SCAN-D4 2.9, CCSD(T) 2.5 (on 131). Between like-charged cases that differ only in the ion or the ligand, the 2741 changes were off by 67% of their measured mean size, and 92% of the 1754 of a power of ten or more had the right sign. Within one oxidation state, the 2708 changes were off by 67% of their measured mean size, and 92% of the 1736 of a power of ten or more had the right sign. The check of ωB97M-V, whose marks were 2 powers of ten, 50% and 85%, was missed."], "members": [{"member": "n = 1", "note": "[Cr(H₂O)₆]³⁺ + C₂H₇NO ⇌ [Cr(C₂H₈NO)(OH)(H₂O)₄]³⁺ + H₂O.", "ωB97M-V": 3.8, "PBE0-D3(BJ)": 2.9, "r²SCAN-D4": 2.9}, {"member": "n = 2", "note": "[Cr(C₂H₈NO)(OH)(H₂O)₄]³⁺ + C₂H₇NO ⇌ [Cr(C₂H₇NO)(C₂H₈NO)(OH)(H₂O)₂]³⁺ + 2 H₂O.", "ωB97M-V": 6.2, "PBE0-D3(BJ)": 7.5, "r²SCAN-D4": 6.2}], "agreement": {"margin": 0.5, "all methods": {"on_each_member's_sign": {"agree": 2, "disagree": 0}, "on_each_pair's_order": {"agree": 1, "disagree": 0}}, "PBE0-D3(BJ) against ωB97M-V": {"on_each_member's_sign": {"agree": 2, "disagree": 0}, "on_each_pair's_order": {"agree": 1, "disagree": 0}, "mean_difference": 0.2, "mean_absolute_difference_as_percent_of_the_mean_size": 22.0, "mean_absolute_difference_in_changes_between_members_as_percent_of_their_mean_size": 91.7}, "r²SCAN-D4 against ωB97M-V": {"on_each_member's_sign": {"agree": 2, "disagree": 0}, "on_each_pair's_order": {"agree": 1, "disagree": 0}, "mean_difference": -0.45, "mean_absolute_difference_as_percent_of_the_mean_size": 9.0, "mean_absolute_difference_in_changes_between_members_as_percent_of_their_mean_size": 37.5}}}, {"quantity": "log₁₀ K of binding, with no outer waters", "methods_and_checks": ["Single points in def2-TZVPD and SMD water, with any CCSD(T) in a local approximation (DLPNO) and near its basis limit, on B3LYP-D4's structures and vibrations of the lowest forms that a learned potential proposed, at 25 °C. Each species' form was chosen by ωB97M-V, allowing for outer waters, and so needn't be its lowest without them, or in another method. Against 553 binding constants that were measured, or follow from measured constants, ωB97M-V's values with no outer waters were 9.3 powers of ten off on average (185% of their mean size), with a mean error of +9.3. The other methods' average misses were: PBE0-D3(BJ) 10.0, r²SCAN-D4 10.1, LC-ωPBE-D3(BJ) 10.4, CCSD(T) 9.1 (on 188). Between like-charged cases that differ only in the ion or the ligand, the 2741 changes were off by 121% of their measured mean size, and 93% of the 1754 of a power of ten or more had the right sign. Within one oxidation state, the 2708 changes were off by 120% of their measured mean size, and 93% of the 1736 of a power of ten or more had the right sign. The check of ωB97M-V, whose marks were 2 powers of ten, 50% and 85%, was missed."], "members": [{"member": "n = 1", "note": "[Cr(H₂O)₆]³⁺ + C₂H₇NO ⇌ [Cr(C₂H₈NO)(OH)(H₂O)₄]³⁺ + H₂O.", "ωB97M-V": 10.2, "PBE0-D3(BJ)": 11.5, "r²SCAN-D4": 11.7, "LC-ωPBE-D3(BJ)": 11.6}, {"member": "n = 2", "note": "[Cr(C₂H₈NO)(OH)(H₂O)₄]³⁺ + C₂H₇NO ⇌ [Cr(C₂H₇NO)(C₂H₈NO)(OH)(H₂O)₂]³⁺ + 2 H₂O.", "ωB97M-V": 8.6, "PBE0-D3(BJ)": 9.4, "r²SCAN-D4": 8.7, "LC-ωPBE-D3(BJ)": 10.4}], "agreement": {"margin": 0.5, "all methods": {"on_each_member's_sign": {"agree": 2, "disagree": 0}, "on_each_pair's_order": {"agree": 1, "disagree": 0}}, "PBE0-D3(BJ) against ωB97M-V": {"on_each_member's_sign": {"agree": 2, "disagree": 0}, "on_each_pair's_order": {"agree": 1, "disagree": 0}, "mean_difference": 1.05, "mean_absolute_difference_as_percent_of_the_mean_size": 11.2, "mean_absolute_difference_in_changes_between_members_as_percent_of_their_mean_size": 31.3}, "r²SCAN-D4 against ωB97M-V": {"on_each_member's_sign": {"agree": 2, "disagree": 0}, "on_each_pair's_order": {"agree": 1, "disagree": 0}, "mean_difference": 0.8, "mean_absolute_difference_as_percent_of_the_mean_size": 8.5, "mean_absolute_difference_in_changes_between_members_as_percent_of_their_mean_size": 87.5}, "LC-ωPBE-D3(BJ) against ωB97M-V": {"on_each_member's_sign": {"agree": 2, "disagree": 0}, "on_each_pair's_order": {"agree": 1, "disagree": 0}, "mean_difference": 1.6, "mean_absolute_difference_as_percent_of_the_mean_size": 17.0, "mean_absolute_difference_in_changes_between_members_as_percent_of_their_mean_size": 25.0}}}, {"quantity": "the product's shortest bond from the centre to that ligand, in Å", "methods_and_checks": ["B3LYP-D4 in C-PCM water, with no outer waters. Each species' form was chosen by ωB97M-V, allowing for outer waters, and so needn't be its lowest without them, or in another method."], "members": [{"member": "n = 1", "note": "In [Cr(C₂H₈NO)(OH)(H₂O)₄]³⁺.", "B3LYP-D4": 2.013}, {"member": "n = 2", "note": "In [Cr(C₂H₇NO)(C₂H₈NO)(OH)(H₂O)₂]³⁺.", "B3LYP-D4": 2.056}]}]}